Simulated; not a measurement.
{"material": "Two layers of SnS₂, antiparallel, under a vertical pressure of 1 GPa", "series": ["Two layers of SnS₂, antiparallel: the vertical pressure changes"], "method": "Plane-wave PAW DFT in VASP, with static nuclei and a dipole correction, for a free-standing stack. It's relaxed in r²SCAN+rVV10 at 380 eV and 12×12 k-points, and again in each of rev-vdW-DF2, optB86b-vdW and LDA, on that method's own lattice. The lattice is the lone layer's. HSE06-D3(BJ) gives single points on the r²SCAN+rVV10 structures, at 350 eV and 9×9 k-points. Levels are generalised Kohn–Sham ones, on the mesh and the lines of symmetry, or for HSE06 on its mesh and at the main method's edges and valleys. Spin–orbit coupling is left out unless it's named, and starts with spin were tried in r²SCAN+rVV10. Each layer's type of structure is assumed, and it may never have been made in that form. The whole upper layer is shifted along the cell's long diagonal, and at each shift only its mean place in the plane is held. Each stacking keeps its symmetry, which in the hollows is threefold. Barriers and stresses are read from a Fourier series through those energies and slopes. The pressure is a constant force on the outermost atoms, whose work the energies include. Real bilayers switch by moving their walls, so the barrier gives no coercive field. The FFT grids are set by hand, so that compared runs share them, and VASP warns wherever one is under its accurate size.", "definitions": "In the eclipsed stacking the facing anions lie over each other, and the hollow ones are a third and two thirds of the cell's long diagonal from it. A stacking's letters are its planes' sites from the bottom, with capitals for the anions and a space between layers. Two layers are parallel if the sites run the same way from the first plane of each to its second. The binding energy is against the layers alone on the same lattice, per area of one interface, and a spacing is between the facing planes of atoms. The potential's step is the electrostatic potential in the vacuum above less that below, and so is positive where the dipole points up. An electron's vacuum level is that much higher below than above. The polarisation is the dipole per area, which is ε₀ times the step. The moved electrons are those that cross the middle of a gap as the layers are put together.", "known_errors": ["Against measurements, r²SCAN+rVV10's mean absolute error, as a share of their mean, is 16% for the steps of BN's and four dichalcogenides' parallel stacks of 2 to 6 layers (chiefly Wang et al., arXiv:2108.07659, and Cao et al., arXiv:2407.20303; 14 values, mostly too low; 18% in changes between like cases, with 13 of 16 the right way; mark met); 2.8% for a BN bilayer's steps up to 1.7 GPa (arXiv:2609.30491; 5 values, mostly too high; 13% in changes between like cases, with 10 of 10 the right way; mark met); 6% for the splittings at K between the layers of WSe₂ (2 values; 36% in changes between like cases, with 1 of 1 the right way; mark met); 7% for bilayers' shear modes (10 values, mostly too low; 29% in changes between like cases, with 4 of 4 the right way; mark met); 6% for their breathing modes (7 values, mostly too low; 48% in changes between like cases, with 5 of 5 the right way; mark met); 51% for a shear wall's width in WS₂ (Weston et al., arXiv:1911.12664, who don't define it; 1 value, too high; mark missed); 0.3% for hexagonal layers' lattice constants, against their bulk crystals' (11 values, mostly too high; 2.2% in changes between like cases, with 53 of 53 the right way; mark met); 1.6% for the distances between layers' middles, against their bulk crystals' (13 values, mostly too high; 3.4% in changes between like cases, with 67 of 67 the right way; mark met). The marks are our own, and were set beforehand.", "Barriers and binding energies weren't checked against measurements. In an early sample of these bilayers, the bridge's energy differs from the RPA's by 6% (40 cases, and 30% at worst) in r²SCAN+rVV10, and by 77% (40 cases, mostly above, and 124% at worst) in HSE06-D3(BJ). Neither the RPA nor HSE06-D3(BJ) has its own spacings, on which that energy depends steeply.", "The LDA has no long-range dispersion. Its binding energies in an early sample of bilayers differ from r²SCAN+rVV10's by 34% (144 cases, mostly below, and 50% at worst).", "In an early sample, Quantum ESPRESSO differs from VASP by 7% (47 cases, mostly below, and at worst −9.9 against +1.9 mV) in the step, and 11% (56 cases, mostly below, and 18% at worst) in the bridge's energy. Each such percentage is the sum of the differences' sizes over the sum of the values'. A later case can differ by more than the sample's worst.", "A Janus layer's own step differs between the codes through Quantum ESPRESSO's potentials, which were made for PBE. In one MoSSe layer its step is 11% under VASP's with PseudoDojo's and 5% over with SG15's, while harder potentials move VASP's by under 2%.", "Band edges and gaps weren't checked against measurements. These methods' gaps, HSE06's included, are usually under a free layer's quasiparticle gap."], "layers_from_the_bottom": [{"layer": "SnS₂", "structure": "octahedral (T)", "r²SCAN+rVV10": {"own_lattice_constant_A": 3.655, "strain_percent": 0.0, "size_of_its_own_step_V": 0.0}}], "symmetry": "The two hollow stackings are each other's mirror images, with the same energy and opposite dipoles. So only the first is listed, and the bridge and the eclipsed stacking have no vertical dipole.", "lattice_constant_A": {"r²SCAN+rVV10": 3.655, "rev-vdW-DF2": 3.676, "optB86b-vdW": 3.669, "LDA": 3.619}, "stackings": {"first hollow": {"sites": "AbC AcB", "spacing_A": {"r²SCAN+rVV10": 2.906, "rev-vdW-DF2": 2.775, "optB86b-vdW": 2.787, "LDA": 2.634}, "potential's_step_mV": {"r²SCAN+rVV10": 14.1, "rev-vdW-DF2": 30.0, "optB86b-vdW": 27.6, "LDA": 39.9, "HSE06-D3(BJ)": 11.6}, "upward_force_left_on_the_upper_layer_eV_per_A_per_cell": {"HSE06-D3(BJ)": -0.098}, "electrons_moved_up_1e12_per_cm2": {"r²SCAN+rVV10": [-0.47]}, "rise_of_the_mean_potential_at_the_atoms_between_the_layers_mV": {"r²SCAN+rVV10": 14.4, "rev-vdW-DF2": 30.2, "rev-vdW-DF2 with spin–orbit coupling": 30.5, "optB86b-vdW": 27.9, "LDA": 40.7, "HSE06": 10.9}, "shear_mode_of_rigid_layers_per_cm": {"r²SCAN+rVV10": 23.1, "rev-vdW-DF2": 25.1, "optB86b-vdW": 24.8, "LDA": 27.8}, "breathing_mode_of_rigid_layers_per_cm": {"r²SCAN+rVV10": 39.6, "rev-vdW-DF2": 40.2, "optB86b-vdW": 40.0, "LDA": 42.8}, "gap_eV": {"r²SCAN+rVV10": 1.827, "rev-vdW-DF2": 1.333, "rev-vdW-DF2 with spin–orbit coupling": 1.327, "optB86b-vdW": 1.37, "LDA": 1.267, "HSE06": 2.33}, "valence_and_conduction_edges_against_the_vacuum_above_eV": {"r²SCAN+rVV10": [-7.078, -5.251], "rev-vdW-DF2": [-6.869, -5.536], "rev-vdW-DF2 with spin–orbit coupling": [-6.86, -5.533], "optB86b-vdW": [-6.842, -5.472], "LDA": [-6.76, -5.493], "HSE06": [-7.363, -5.032]}, "their_places": {"r²SCAN+rVV10": ["0.32 of the way from Γ to M, with 56% and 44% on the layers from the bottom", "M, with 36% and 64% on the layers from the bottom"], "rev-vdW-DF2 with spin–orbit coupling": ["0.45 of the way from Γ to K, with 50% and 50% on the layers from the bottom", "M, with 33% and 67% on the layers from the bottom"], "HSE06": ["0.32 of the way from Γ to M, with 55% and 45% on the layers from the bottom", "M, with 38% and 62% on the layers from the bottom"]}}, "bridge": {"sites": "midway between the hollows", "energy_over_the_first_hollow_meV_per_cell": {"r²SCAN+rVV10": 25.48, "LDA": 33.49, "HSE06-D3(BJ)": 33.41}, "spacing_A": {"r²SCAN+rVV10": 3.028, "LDA": 2.787}, "upward_force_left_on_the_upper_layer_eV_per_A_per_cell": {"HSE06-D3(BJ)": -0.091}}, "eclipsed": {"sites": "AbC CbA", "energy_over_the_first_hollow_meV_per_cell": {"r²SCAN+rVV10": 123.76, "optB86b-vdW": 136.25, "LDA": 138.53, "HSE06-D3(BJ)": 161.14}, "spacing_A": {"r²SCAN+rVV10": 3.582, "rev-vdW-DF2": 3.518, "optB86b-vdW": 3.515, "LDA": 3.457}, "upward_force_left_on_the_upper_layer_eV_per_A_per_cell": {"HSE06-D3(BJ)": -0.079}}}, "sliding_between_the_hollows": {"change_in_the_step_from_the_first_to_the_second_mV": {"r²SCAN+rVV10": -28.3, "rev-vdW-DF2": -60.1, "optB86b-vdW": -55.3, "LDA": -79.8, "HSE06-D3(BJ)": -23.3}, "half_the_change_in_polarisation_pC_per_m": {"r²SCAN+rVV10": 0.125, "rev-vdW-DF2": 0.266, "optB86b-vdW": 0.245, "LDA": 0.353, "HSE06-D3(BJ)": 0.103}, "methods_agree_on_that_change's_sign": "yes", "barrier_from_the_lower_hollow_meV_per_cell": {"r²SCAN+rVV10": 25.48, "LDA": 33.49}, "barrier_from_the_lower_hollow_meV_per_A2": {"r²SCAN+rVV10": 2.203, "LDA": 2.953}, "largest_shear_stress_out_of_the_lower_hollow_MPa": {"r²SCAN+rVV10": 527.0, "optB86b-vdW": 591.0, "LDA": 715.0}}, "lone_wall_between_opposite_domains": {"model": "These are worked out from each method's sliding curve and the layer's stiffness, by the continuum Frenkel–Kontorova model of two flat sheets that share the strain, and not from a cell with a wall in it. A shear wall runs along the slip, and a tensile one across it. The width is the slip over its steepest gradient.", "layer's_C11_and_C12_N_per_m": {"r²SCAN+rVV10": [81.4, 19.9], "rev-vdW-DF2": [72.2, 17.1], "optB86b-vdW": [73.3, 17.4], "LDA": [77.5, 18.6]}, "shear_wall's_energy_eV_per_nm": {"r²SCAN+rVV10": 0.915, "rev-vdW-DF2": 0.931, "optB86b-vdW": 0.927, "LDA": 1.028}, "shear_wall's_width_nm": {"r²SCAN+rVV10": 3.12, "rev-vdW-DF2": 2.77, "optB86b-vdW": 2.81, "LDA": 2.61}, "tensile_wall's_energy_eV_per_nm": {"r²SCAN+rVV10": 1.488, "rev-vdW-DF2": 1.508, "optB86b-vdW": 1.502, "LDA": 1.667}, "tensile_wall's_width_nm": {"r²SCAN+rVV10": 5.07, "rev-vdW-DF2": 4.48, "optB86b-vdW": 4.55, "LDA": 4.23}}, "r²SCAN+rVV10_along_the_long_diagonal": {"shift_from_the_eclipsed_stacking_A": [0.0, 1.055, 2.11, 2.638, 3.165], "energy_meV_per_cell": [123.76, 77.39, 0.0, 14.46, 25.48], "spacing_A": [3.582, 3.296, 2.906, 2.966, 3.028], "potential's_step_mV": [0.0, 2.4, 14.1, 9.8, 0.0]}, "r²SCAN+rVV10_structure_in_the_first_hollow": {"cell_A": [[3.1655, -1.8276, 0.0], [3.1655, 1.8276, 0.0], [0.0, 0.0, 24.0]], "fractional_positions": {"S": "0.0000 0.0000 0.3176; 0.6667 0.6667 0.4395; 0.0000 0.0000 0.5605; 0.3333 0.3333 0.6824", "Sn": "0.3333 0.3333 0.3785; 0.6667 0.6667 0.6215"}}, "run_times": ["r²SCAN+rVV10 relaxation in VASP, 7 runs (3 to 6 atoms): 62 to 218 s each on 8 vCPUs (AMD EPYC, Intel Xeon).", "r²SCAN+rVV10 relaxation in VASP, 4 runs (6 atoms): 257 to 554 s each on 16 vCPUs (AMD EPYC).", "r²SCAN+rVV10 single point and bands in VASP (6 atoms): 161 s on 16 vCPUs (AMD EPYC).", "r²SCAN+rVV10 single points in VASP (6 atoms): 440 s on 8 vCPUs (Intel Xeon).", "rev-vdW-DF2 relaxation in VASP, 9 runs (3 to 6 atoms): 35 to 503 s each on 8 vCPUs (AMD EPYC, Intel Xeon).", "rev-vdW-DF2 single point and bands in VASP (6 atoms): 94 s on 8 vCPUs (AMD EPYC).", "rev-vdW-DF2 single point and bands with spin–orbit coupling in VASP (6 atoms): 256 s on 16 vCPUs (Intel Xeon).", "rev-vdW-DF2 single points in VASP (6 atoms): 210 s on 8 vCPUs (AMD EPYC).", "optB86b-vdW relaxation in VASP, 9 runs (3 to 6 atoms): 33 to 343 s each on 8 vCPUs (AMD EPYC, Intel Xeon).", "optB86b-vdW single point and bands in VASP (6 atoms): 68 s on 8 vCPUs (AMD EPYC).", "optB86b-vdW single points in VASP (6 atoms): 158 s on 8 vCPUs (AMD EPYC).", "LDA relaxation in VASP, 9 runs (3 to 6 atoms): 18 to 295 s each on 8 vCPUs (AMD EPYC, Intel Xeon).", "LDA single point and bands in VASP (6 atoms): 93 s on 8 vCPUs (AMD EPYC).", "LDA single points in VASP (6 atoms): 204 s on 8 vCPUs (AMD EPYC).", "HSE06-D3(BJ) single point in VASP, 3 runs (6 atoms): 526 to 1,219 s each on 32 vCPUs (AMD EPYC, Intel Xeon).", "r²SCAN+rVV10 single points with spin in VASP (6 atoms): 358 s on 8 vCPUs (AMD EPYC).", "r²SCAN+rVV10 single points of the layers, together and alone, in VASP (6 atoms): 133 s on 8 vCPUs (Intel Xeon)."]}